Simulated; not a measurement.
{"series": "recombinative desorption, as the reaction changes (crystal: GaN; face: (10-10); cover of the other sites: none; site: two bonded surface atoms)", "what_changes": "the reaction", "about": "These values are gathered from the members' own records, and the series may have further members that aren't given here. A pair of members is compared in the methods that have both. The methods disagree on it if two put it in opposite orders, each by more than any stated margin, and it's otherwise too close to tell if one is within that margin. Signs are counted likewise. A percentage is null where the mean size is within the margin. Agreement between methods doesn't show that they're right.", "quantities": [{"quantity": "the barrier from the lowest earlier minimum on the surface to the saddle, in eV", "methods_and_checks": ["Plane-wave PAW DFT on slabs in the DFT code, with no zero-point terms. A learned potential proposed the structures, r²SCAN+rVV10 converged them, and any other method is a single point on those. This sort of step missed our check against measurements. Against 6 measured barriers to the desorption of H₂ from Si, Ge and diamond, and of HCl and HBr from Ge, with zero-point terms added and the lowest of our mechanisms for each, r²SCAN+rVV10 was off by 0.33 eV on average (15% of their mean size), and too high in 4. On the same structures the error was 0.34 eV (15%) in HSE06-D3(BJ), 0.43 eV (19%) in rev-vdW-DF2, 0.49 eV (21%) in RPBE. Of 8 differences over 0.3 eV between those cases, r²SCAN+rVV10 had the right sign in 8, and was off by 0.63 eV (39%) on average. Most of the references rest on desorption peaks with an assumed prefactor, and are uncertain by about 15%. The largest misses, on diamond, are each for one mechanism. RPBE has no dispersion term, so can put a state that dispersion binds, as it does a large adsorbed molecule, far too high. The methods' agreement is therefore also counted without it."], "members": [{"member": "CH₃* + H* → CH₄(g), at two bonded surface atoms (Ga–CH₃ and N–H)", "r²SCAN+rVV10": 2.39, "HSE06-D3(BJ)": 2.45, "rev-vdW-DF2": 2.33, "RPBE": 2.36, "ωB97M-V": 2.61}, {"member": "Cl* + H* → HCl(g), at two bonded surface atoms (Ga–Cl and N–H)", "note": "The path rises with no saddle."}, {"member": "C₂H₅* + H* → C₂H₆(g), at two bonded surface atoms (Ga–C₂H₅ and N–H)", "r²SCAN+rVV10": 2.39, "HSE06-D3(BJ)": 2.45, "rev-vdW-DF2": 2.33, "RPBE": 2.34, "ωB97M-V": 2.61}, {"member": "H* + H* → H₂(g), at two bonded surface atoms (Ga–H and N–H)", "r²SCAN+rVV10": 2.47, "HSE06-D3(BJ)": 2.53, "rev-vdW-DF2": 2.39, "RPBE": 2.4, "ωB97M-V": 2.68}], "agreement": {"margin": 0.03, "all methods but RPBE": {"on_each_member's_sign": {"agree": 3, "disagree": 0}, "on_each_pair's_order": {"agree": 2, "disagree": 0, "too_close_to_tell": 1}}, "all methods": {"on_each_member's_sign": {"agree": 3, "disagree": 0}, "on_each_pair's_order": {"agree": 2, "disagree": 0, "too_close_to_tell": 1}}, "HSE06-D3(BJ) against r²SCAN+rVV10": {"on_each_member's_sign": {"agree": 3, "disagree": 0}, "on_each_pair's_order": {"agree": 2, "disagree": 0, "too_close_to_tell": 1}, "mean_difference": 0.06, "mean_absolute_difference_as_percent_of_the_mean_size": 2.5, "mean_absolute_difference_in_changes_between_members_as_percent_of_their_mean_size": 0.0}, "rev-vdW-DF2 against r²SCAN+rVV10": {"on_each_member's_sign": {"agree": 3, "disagree": 0}, "on_each_pair's_order": {"agree": 2, "disagree": 0, "too_close_to_tell": 1}, "mean_difference": -0.0667, "mean_absolute_difference_as_percent_of_the_mean_size": 2.8, "mean_absolute_difference_in_changes_between_members_as_percent_of_their_mean_size": 25.0}, "ωB97M-V against r²SCAN+rVV10": {"on_each_member's_sign": {"agree": 3, "disagree": 0}, "on_each_pair's_order": {"agree": 2, "disagree": 0, "too_close_to_tell": 1}, "mean_difference": 0.217, "mean_absolute_difference_as_percent_of_the_mean_size": 9.0, "mean_absolute_difference_in_changes_between_members_as_percent_of_their_mean_size": 12.5}, "RPBE against r²SCAN+rVV10": {"on_each_member's_sign": {"agree": 3, "disagree": 0}, "on_each_pair's_order": {"agree": 2, "disagree": 0, "too_close_to_tell": 1}, "mean_difference": -0.05, "mean_absolute_difference_as_percent_of_the_mean_size": 2.1, "mean_absolute_difference_in_changes_between_members_as_percent_of_their_mean_size": 50.0}}}, {"quantity": "the largest rise on the whole way from the reactants to the products, any desorption included, in eV", "methods_and_checks": ["Plane-wave PAW DFT on slabs in the DFT code, with no zero-point terms. A learned potential proposed the structures, r²SCAN+rVV10 converged them, and any other method is a single point on those. This sort of step missed our check against measurements. Against 6 measured barriers to the desorption of H₂ from Si, Ge and diamond, and of HCl and HBr from Ge, with zero-point terms added and the lowest of our mechanisms for each, r²SCAN+rVV10 was off by 0.33 eV on average (15% of their mean size), and too high in 4. On the same structures the error was 0.34 eV (15%) in HSE06-D3(BJ), 0.43 eV (19%) in rev-vdW-DF2, 0.49 eV (21%) in RPBE. Of 8 differences over 0.3 eV between those cases, r²SCAN+rVV10 had the right sign in 8, and was off by 0.63 eV (39%) on average. Most of the references rest on desorption peaks with an assumed prefactor, and are uncertain by about 15%. The largest misses, on diamond, are each for one mechanism. RPBE has no dispersion term, so can put a state that dispersion binds, as it does a large adsorbed molecule, far too high. The methods' agreement is therefore also counted without it."], "members": [{"member": "CH₃* + H* → CH₄(g), at two bonded surface atoms (Ga–CH₃ and N–H)", "r²SCAN+rVV10": 2.39, "HSE06-D3(BJ)": 2.45, "rev-vdW-DF2": 2.33, "RPBE": 2.36, "ωB97M-V": 2.61}, {"member": "Cl* + H* → HCl(g), at two bonded surface atoms (Ga–Cl and N–H)", "note": "No saddle was found.", "r²SCAN+rVV10": 3.18, "HSE06-D3(BJ)": 3.26, "rev-vdW-DF2": 2.89, "RPBE": 2.52, "ωB97M-V": 3.22}, {"member": "C₂H₅* + H* → C₂H₆(g), at two bonded surface atoms (Ga–C₂H₅ and N–H)", "r²SCAN+rVV10": 2.39, "HSE06-D3(BJ)": 2.45, "rev-vdW-DF2": 2.33, "RPBE": 2.34, "ωB97M-V": 2.61}, {"member": "H* + H* → H₂(g), at two bonded surface atoms (Ga–H and N–H)", "r²SCAN+rVV10": 2.47, "HSE06-D3(BJ)": 2.53, "rev-vdW-DF2": 2.39, "RPBE": 2.4, "ωB97M-V": 2.68}], "agreement": {"margin": 0.03, "all methods but RPBE": {"on_each_member's_sign": {"agree": 4, "disagree": 0}, "on_each_pair's_order": {"agree": 5, "disagree": 0, "too_close_to_tell": 1}}, "all methods": {"on_each_member's_sign": {"agree": 4, "disagree": 0}, "on_each_pair's_order": {"agree": 5, "disagree": 0, "too_close_to_tell": 1}}, "HSE06-D3(BJ) against r²SCAN+rVV10": {"on_each_member's_sign": {"agree": 4, "disagree": 0}, "on_each_pair's_order": {"agree": 5, "disagree": 0, "too_close_to_tell": 1}, "mean_difference": 0.065, "mean_absolute_difference_as_percent_of_the_mean_size": 2.5, "mean_absolute_difference_in_changes_between_members_as_percent_of_their_mean_size": 2.4}, "rev-vdW-DF2 against r²SCAN+rVV10": {"on_each_member's_sign": {"agree": 4, "disagree": 0}, "on_each_pair's_order": {"agree": 5, "disagree": 0, "too_close_to_tell": 1}, "mean_difference": -0.123, "mean_absolute_difference_as_percent_of_the_mean_size": 4.7, "mean_absolute_difference_in_changes_between_members_as_percent_of_their_mean_size": 29.0}, "ωB97M-V against r²SCAN+rVV10": {"on_each_member's_sign": {"agree": 4, "disagree": 0}, "on_each_pair's_order": {"agree": 5, "disagree": 0, "too_close_to_tell": 1}, "mean_difference": 0.172, "mean_absolute_difference_as_percent_of_the_mean_size": 6.6, "mean_absolute_difference_in_changes_between_members_as_percent_of_their_mean_size": 22.4}, "RPBE against r²SCAN+rVV10": {"on_each_member's_sign": {"agree": 4, "disagree": 0}, "on_each_pair's_order": {"agree": 5, "disagree": 0, "too_close_to_tell": 1}, "mean_difference": -0.203, "mean_absolute_difference_as_percent_of_the_mean_size": 7.8, "mean_absolute_difference_in_changes_between_members_as_percent_of_their_mean_size": 78.0}}}, {"quantity": "the reaction energy, in eV", "methods_and_checks": ["Plane-wave PAW DFT on slabs in the DFT code, with no zero-point terms. A learned potential proposed the structures, r²SCAN+rVV10 converged them, and any other method is a single point on those. This sort of step missed our check against measurements. Against 6 measured barriers to the desorption of H₂ from Si, Ge and diamond, and of HCl and HBr from Ge, with zero-point terms added and the lowest of our mechanisms for each, r²SCAN+rVV10 was off by 0.33 eV on average (15% of their mean size), and too high in 4. On the same structures the error was 0.34 eV (15%) in HSE06-D3(BJ), 0.43 eV (19%) in rev-vdW-DF2, 0.49 eV (21%) in RPBE. Of 8 differences over 0.3 eV between those cases, r²SCAN+rVV10 had the right sign in 8, and was off by 0.63 eV (39%) on average. Most of the references rest on desorption peaks with an assumed prefactor, and are uncertain by about 15%. The largest misses, on diamond, are each for one mechanism. RPBE has no dispersion term, so can put a state that dispersion binds, as it does a large adsorbed molecule, far too high. The methods' agreement is therefore also counted without it."], "members": [{"member": "CH₃* + H* → CH₄(g), at two bonded surface atoms (Ga–CH₃ and N–H)", "r²SCAN+rVV10": 1.66, "HSE06-D3(BJ)": 1.75, "rev-vdW-DF2": 1.5, "RPBE": 1.11, "ωB97M-V": 1.75}, {"member": "Cl* + H* → HCl(g), at two bonded surface atoms (Ga–Cl and N–H)", "r²SCAN+rVV10": 3.18, "HSE06-D3(BJ)": 3.26, "rev-vdW-DF2": 2.89, "RPBE": 2.52, "ωB97M-V": 3.22}, {"member": "C₂H₅* + H* → C₂H₆(g), at two bonded surface atoms (Ga–C₂H₅ and N–H)", "r²SCAN+rVV10": 1.75, "HSE06-D3(BJ)": 1.84, "rev-vdW-DF2": 1.57, "RPBE": 0.96, "ωB97M-V": 1.85}, {"member": "H* + H* → H₂(g), at two bonded surface atoms (Ga–H and N–H)", "r²SCAN+rVV10": 1.94, "HSE06-D3(BJ)": 2.02, "rev-vdW-DF2": 1.75, "RPBE": 1.57, "ωB97M-V": 2.03}], "agreement": {"margin": 0.03, "all methods but RPBE": {"on_each_member's_sign": {"agree": 4, "disagree": 0}, "on_each_pair's_order": {"agree": 6, "disagree": 0}}, "all methods": {"on_each_member's_sign": {"agree": 4, "disagree": 0}, "on_each_pair's_order": {"agree": 5, "disagree": 1}}, "HSE06-D3(BJ) against r²SCAN+rVV10": {"on_each_member's_sign": {"agree": 4, "disagree": 0}, "on_each_pair's_order": {"agree": 6, "disagree": 0}, "mean_difference": 0.085, "mean_absolute_difference_as_percent_of_the_mean_size": 4.0, "mean_absolute_difference_in_changes_between_members_as_percent_of_their_mean_size": 0.8}, "rev-vdW-DF2 against r²SCAN+rVV10": {"on_each_member's_sign": {"agree": 4, "disagree": 0}, "on_each_pair's_order": {"agree": 6, "disagree": 0}, "mean_difference": -0.205, "mean_absolute_difference_as_percent_of_the_mean_size": 9.6, "mean_absolute_difference_in_changes_between_members_as_percent_of_their_mean_size": 8.4}, "ωB97M-V against r²SCAN+rVV10": {"on_each_member's_sign": {"agree": 4, "disagree": 0}, "on_each_pair's_order": {"agree": 6, "disagree": 0}, "mean_difference": 0.08, "mean_absolute_difference_as_percent_of_the_mean_size": 3.8, "mean_absolute_difference_in_changes_between_members_as_percent_of_their_mean_size": 3.8}, "RPBE against r²SCAN+rVV10": {"on_each_member's_sign": {"agree": 4, "disagree": 0}, "on_each_pair's_order": {"agree": 5, "disagree": 1}, "mean_difference": -0.593, "mean_absolute_difference_as_percent_of_the_mean_size": 27.8, "mean_absolute_difference_in_changes_between_members_as_percent_of_their_mean_size": 28.8}}}]}